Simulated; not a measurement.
{"formula": "CaHfO3", "space_group": "R-3c", "property": "large polarons", "method": {"name": "r²SCAN, by Fröhlich's model and Feynman's solution of it, from the band masses, the Born charges and the vibrations at Γ", "program": "dft", "known_error": "In our tests on six simple semiconductors and halides, the electrons' coupling lay within 20% of the value that follows from measurements in five (listed by Devreese, arXiv:cond-mat/0004497) and was half of it in CuCl (whose measured phonon we took from memory), and holes, edges of d or f bands and compounds of Pb, Bi or Po weren't tested."}, "notes": ["Spin–orbit coupling is left out. Where an edge is made of the levels of Hf, other than s levels, it can change that carrier's mass severalfold, and the other values change with the mass.", "Masses are in electron masses, at the polar phonons' energy from each band edge, and α is the Fröhlich coupling. The model leaves out short-range forces, which can trap a carrier whatever its α.", "The remaining notes are on the crystal's structure and ground state.", "The gap in r²SCAN is typically 20 to 30% too narrow, by our tests."], "caution": "Some of these results are doubtful; see the notes after them.", "structure": {"cell": {"a": 5.673, "c": 13.911}, "sites": [["Ca", "6a", 0, 0, 0.25], ["Hf", "6b", 0, 0, 0], ["O", "18e", 0.4065, 0, 0.25]], "relaxed_in": "r²SCAN", "starting_structure": "a calculated one from the Open Quantum Materials Database"}, "values": {"electron_frohlich_coupling": null, "electron_polaron_binding_meV": null, "electron_polaron_mass_m_e": null, "hole_frohlich_coupling": null, "hole_polaron_binding_meV": null, "hole_polaron_mass_m_e": null, "mean_longitudinal_polar_phonon_meV": null}, "ground_state": {"method": "r²SCAN", "program": "dft", "energy_above_hull_meV_per_atom": 32, "magnetic_order": "none"}, "notes_on_the_results": {"notes": ["A vibration at Γ is imaginary, at 125i cm⁻¹, so the crystal would distort. That vibration's kinetic energy is 59% Ca and 41% O.", "ε∞ is 4.06. What follows is for the undistorted crystal, and leaves out any vibration that stays imaginary with the long wave's own field. By the others, 1/ε∞ − 1/ε₀, as a mean over directions, is 0.295, which is over 1/ε∞, as it can be only in an unstable crystal. The longitudinal polar modes that screen most lie between 2 and 91 meV. One mean stands for them only roughly. Of all this, only ε∞ counts as a value.", "Electrons, at Γ: the conductivity mass is 0.66, and α uses ⟨√m⟩² = 0.66. Summed over the polar modes, α is 7.01, and with a mean phonon of 27 meV the length √(ħ/2mω) is 14.6 Å. The polaron is bound by 220 meV, and its mass is 8.2. The polaron's binding and mass are unsure, since so strongly coupled a carrier may well trap itself and hop, which a large polaron's model doesn't describe. None of these numbers for the electrons counts as a value, since the crystal would distort.", "Holes, at Γ: the conductivity mass is 0.73, and α uses ⟨√m⟩² = 0.77. Summed over the polar modes, α is 6.78, and with a mean phonon of 30 meV the length √(ħ/2mω) is 12.9 Å. The polaron is bound by 232 meV, and its mass is 45. With the band's anisotropy, the coupling is taken to add to the polaron's mass as α = 8.97 would in a round band. The polaron's binding and mass are unsure, since so strongly coupled a carrier may well trap itself and hop, which a large polaron's model doesn't describe. None of these numbers for the holes counts as a value, since the crystal would distort.", "The remaining notes are on the crystal's structure and ground state.", "The crystal lies 32 meV per atom above another structure of this formula, one from the Materials Project in space group Pnma."]}, "run_times": {"this_property": ["r²SCAN DFPT Γ-point phonons, permittivity and Born charges with their ground state (10 atoms, 4×4×4 k-mesh, further k-points of its own for the field's response): 33 s on 16 vCPUs (Intel Xeon).", "r²SCAN single point with band energies (10 atoms, 4×4×4 k-mesh, bands at 56 k-points): 16 s on 4 vCPUs (Intel Xeon).", "Together these used 9.9 vCPU-minutes."]}}